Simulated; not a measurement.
{"formula": "Sc3GaO6", "space_group": "R-3", "property": "phonon spectrum", "method": {"name": "harmonic phonons by finite displacements in r²SCAN", "program": "The DFT code for the forces and phonopy 4.13 for the interpolation, with our own scripts for the force constants and sums", "known_error": "In our tests of r²SCAN on insulators without moments, the highest optical frequency at Γ, without any longitudinal shift, was typically 1.3% from the measured one (91 crystals) and the entropy at 298 K 1.2% (62), with nine in ten within about 6 and 4%, but one soft polar mode was 30% too low."}, "notes": ["The force constants are from frozen waves at 4 distinct wavevectors, on a superlattice that is at least 12 Å across.", "The LO–TO splitting is from Born charges and ε∞ found by perturbation theory with r²SCAN.", "The optical frequencies at Γ are without the shift of the longitudinal modes.", "The sums over the modes are given whether or not the crystal survives to each temperature, and leave out anharmonicity and thermal expansion.", "An instability between the calculated wavevectors could be missed, as could a weak one to a uniform strain.", "The Debye temperature is that of a Debye spectrum with the same mean frequency, and can lie far from the usual one, which rests on the sound waves.", "The dispersion's lines are in the reciprocal axes of the conventional cell, and run from Γ up to the wave that doubles the primitive cell. A point with * is interpolated, which is least sure for the lowest branches, and can make a real mode imaginary. At ζ = 0 the longitudinal modes have their shift for that direction.", "Wavevectors q are in the reciprocal axes of the conventional cell.", "The remaining notes are on the crystal's structure and ground state.", "The gap in r²SCAN is typically 20 to 30% too narrow, by our tests."], "caution": "The crystal's structure or ground state is in some doubt; see the notes after the results.", "structure": {"cell": {"a": 8.773, "c": 10.228}, "sites": [["Sc", "18f", 0.0421, 0.2673, 0.2057], ["Ga", "3a", 0, 0, 0], ["Ga", "3b", 0, 0, 0.5], ["O", "18f", 0.0253, 0.2077, 0.4006], ["O", "18f", 0.0272, 0.1867, 0.8791]], "relaxed_in": "r²SCAN", "starting_structure": "a calculated one from the Alexandria database"}, "values": {"has_imaginary_modes": false, "highest_frequency_cm-1": 726, "optical_frequencies_at_gamma_cm-1": [149, 149, 155, 196, 196, 220, 230, 238, 238, 240, 257, 265, 265, 280, 280, 303, 303, 316, 316, 319, 340, 345, 345, 346, 357, 357, 361, 378, 386, 386, 392, 392, 405, 405, 405, 408, 413, 413, 439, 439, 441, 447, 461, 482, 482, 510, 534, 534, 552, 552, 624, 624, 642, 646, 646, 663, 693], "highest_longitudinal_frequency_at_gamma_cm-1": 726, "frequencies_at_zone_boundary_cm-1": {"q = (1/2, 0, 1/2)": [105, 110, 118, 126, 179, 180, 187, 201, 201, 215, 220, 225, 235, 236, 250, 266, 273, 285, 289, 297, 305, 309, 324, 332, 333, 340, 341, 343, 356, 363, 369, 383, 384, 387, 401, 401, 407, 414, 415, 428, 444, 448, 452, 455, 476, 480, 493, 512, 514, 532, 559, 563, 610, 613, 638, 648, 651, 661, 703, 710], "q = (0, 1/2, 1)": [133, 136, 146, 155, 155, 170, 176, 180, 194, 198, 224, 230, 240, 256, 263, 271, 273, 283, 289, 291, 294, 315, 318, 320, 324, 333, 339, 345, 347, 354, 367, 367, 373, 383, 391, 394, 411, 416, 423, 426, 440, 440, 454, 458, 476, 486, 494, 498, 535, 556, 566, 571, 601, 613, 623, 631, 651, 680, 702, 718], "q = (0, 0, 3/2)": [145, 145, 148, 148, 154, 156, 180, 180, 201, 201, 202, 216, 253, 253, 256, 256, 284, 294, 294, 305, 316, 316, 319, 330, 330, 340, 340, 347, 348, 348, 348, 355, 355, 366, 366, 394, 394, 406, 413, 413, 446, 453, 453, 458, 459, 459, 497, 548, 548, 551, 570, 570, 570, 640, 646, 646, 647, 647, 706, 720]}, "dispersion_cm-1": {"(ζ, 0, 0)": {"ζ = 0": [0, 0, 0, 149, 149, 155, 196, 197, 220, 230, 238, 238, 240, 257, 265, 265, 280, 280, 303, 303, 316, 319, 328, 339, 345, 345, 346, 357, 361, 367, 378, 386, 392, 392, 405, 405, 405, 408, 410, 413, 424, 439, 441, 447, 461, 482, 482, 510, 534, 534, 547, 552, 624, 624, 635, 642, 646, 663, 693, 715], "ζ = 3/4*": [124, 132, 134, 149, 166, 169, 182, 187, 199, 210, 212, 227, 242, 249, 253, 265, 272, 282, 289, 301, 305, 312, 315, 321, 325, 336, 344, 350, 353, 357, 368, 372, 374, 378, 382, 392, 398, 415, 423, 425, 442, 444, 455, 464, 472, 477, 485, 518, 532, 541, 566, 578, 605, 610, 627, 647, 655, 655, 708, 717], "ζ = 3/2": [133, 136, 146, 155, 155, 170, 176, 180, 194, 198, 224, 230, 240, 256, 263, 271, 273, 283, 289, 291, 294, 315, 318, 320, 324, 333, 339, 345, 347, 354, 367, 367, 373, 383, 391, 394, 411, 416, 423, 426, 440, 440, 454, 458, 476, 486, 494, 498, 535, 556, 566, 571, 601, 613, 623, 631, 651, 680, 702, 718]}, "(ζ, ζ, 0)": {"ζ = 0": [0, 0, 0, 149, 149, 155, 196, 197, 220, 230, 238, 238, 240, 257, 265, 265, 280, 280, 303, 303, 316, 319, 328, 339, 345, 345, 346, 357, 361, 367, 378, 386, 392, 392, 405, 405, 405, 408, 410, 413, 424, 439, 441, 447, 461, 482, 482, 510, 534, 534, 547, 552, 624, 624, 635, 642, 646, 663, 693, 715], "ζ = 1/3*": [103, 116, 142, 154, 160, 176, 181, 186, 196, 208, 218, 226, 234, 242, 253, 272, 283, 288, 294, 296, 304, 309, 319, 323, 328, 338, 340, 353, 357, 363, 366, 368, 376, 388, 392, 395, 407, 416, 418, 425, 432, 439, 456, 465, 471, 487, 489, 508, 538, 541, 556, 575, 596, 616, 625, 635, 655, 672, 702, 717], "ζ = 1/2": [133, 136, 146, 155, 155, 170, 176, 180, 194, 198, 224, 230, 240, 256, 263, 271, 273, 283, 289, 291, 294, 315, 318, 320, 324, 333, 339, 345, 347, 354, 367, 367, 373, 383, 391, 394, 411, 416, 423, 426, 440, 440, 454, 458, 476, 486, 494, 498, 535, 556, 566, 571, 601, 613, 623, 631, 651, 680, 702, 718]}, "(0, 0, ζ)": {"ζ = 0": [0, 0, 0, 149, 149, 156, 196, 196, 220, 230, 238, 238, 240, 257, 265, 265, 280, 280, 303, 303, 316, 316, 319, 339, 345, 345, 350, 357, 357, 364, 386, 386, 391, 392, 392, 405, 405, 408, 413, 413, 439, 439, 441, 443, 447, 482, 482, 503, 534, 534, 552, 552, 624, 624, 627, 646, 646, 663, 693, 726], "ζ = 3/4*": [97, 97, 145, 167, 171, 171, 189, 189, 208, 209, 209, 213, 239, 247, 247, 275, 275, 287, 298, 298, 307, 307, 318, 322, 322, 328, 358, 358, 359, 365, 365, 366, 378, 378, 389, 393, 393, 419, 434, 437, 437, 453, 454, 454, 460, 483, 483, 517, 524, 524, 570, 570, 616, 633, 633, 641, 643, 643, 706, 721], "ζ = 3/2": [145, 145, 148, 148, 154, 156, 180, 180, 201, 201, 202, 216, 253, 253, 256, 256, 284, 294, 294, 305, 316, 316, 319, 330, 330, 340, 340, 347, 348, 348, 348, 355, 355, 366, 366, 394, 394, 406, 413, 413, 446, 453, 453, 458, 459, 459, 497, 548, 548, 551, 570, 570, 570, 640, 646, 646, 647, 647, 706, 720]}}, "density_of_states": {"bin_width_cm-1": 40, "percent_of_modes": [0, 1, 2, 5, 7, 7, 7, 10, 11, 11, 9, 7, 5, 4, 3, 5, 4, 3, 0]}, "mean_frequency_cm-1": 378, "mean_frequency_by_element_cm-1": {"Sc": 296, "Ga": 235, "O": 443}, "debye_temperature_of_the_mean_frequency_K": 725, "widest_gap_cm-1": 13, "branch_groups": [{"branches": 58, "range_cm-1": [0, 680], "kinetic_energy_percent": {"O": 59, "Sc": 31, "Ga": 10}}, {"branches": 2, "range_cm-1": [693, 726], "kinetic_energy_percent": {"O": 87, "Sc": 12}}], "zero_point_energy_meV_per_atom": 70.3, "vibrational_free_energy_meV_per_atom": {"50 K": 70, "100 K": 70, "200 K": 64, "298 K": 51, "600 K": -24, "1000 K": -179}, "vibrational_entropy_J_per_K_mol_atoms": {"50 K": 0.4, "100 K": 2.5, "200 K": 9.3, "298 K": 15.9, "600 K": 30.8, "1000 K": 43.0}, "isochoric_heat_capacity_J_per_K_mol_atoms": {"50 K": 1.2, "100 K": 5.7, "200 K": 14.3, "298 K": 18.8, "600 K": 23.1, "1000 K": 24.2}, "isochoric_specific_heat_at_298_K_J_per_g_K": 0.624, "mean_on_site_force_constant_N_per_m": {"Sc": 271, "Ga": 275, "O": 204}, "rms_displacement_along_one_axis_at_298_K_Å": {"Sc": 0.061, "Ga": 0.06, "O": 0.07}, "rms_displacement_along_one_axis_at_0_K_Å": {"Sc": 0.039, "Ga": 0.035, "O": 0.053}, "rms_displacement_by_axis_at_298_K_Å": {"Sc": {"c": 0.063, "perpendicular to c": 0.06}, "Ga": {"c": 0.063, "perpendicular to c": 0.059}, "O": {"c": 0.073, "perpendicular to c": 0.069}}}, "ground_state": {"method": "r²SCAN", "program": "dft", "energy_above_hull_meV_per_atom": 11, "magnetic_order": "none"}, "notes_on_the_results": {"notes": ["The zone's boundary is listed only where a wave doubles the cell. The softest mode there has 44% of its kinetic energy on Sc, 32% on Ga and 25% on O. Ga moves furthest.", "The remaining notes are on the crystal's structure and ground state.", "Learned potentials relaxed some other structures of this formula and put them higher, and DFT didn't calculate them, so one may still be lower."]}, "run_times": {"this_property": ["r²SCAN single point, 57 runs: from 13 s (20 atoms, 4×4×4 k-mesh) to 4.5 min (40 atoms, 32 k-points) on 4 vCPUs, summing to 52 min.", "r²SCAN single point, 39 runs (40 atoms, 32 k-points): 11 to 42 s each on 16 vCPUs, summing to 13 min.", "r²SCAN DFPT permittivity and Born charges with their ground state (20 atoms, 54 k-points, further k-points of its own for the field's response): 3 s on one H100 GPU.", "phonopy, phonon spectrum and thermal properties from given force constants (20 atoms): 6 s on 4 vCPUs (AMD EPYC).", "phonopy, phonon density of states from given force constants (20 atoms): 3 s on 4 vCPUs (AMD EPYC).", "phonopy, phonon dispersion from given force constants (20 atoms): 2 s on 4 vCPUs (AMD EPYC).", "Together these used 6.9 vCPU-hours and 3 s of an H100."]}}